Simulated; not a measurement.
{"formula": "PtS", "space_group": "P4_2/mmc", "property": "relaxed structure and ground state", "method": {"name": "vdW-DF-cx", "program": "VASP 6.6.1", "in_general": "The crystal is relaxed with density functional theory in VASP, a plane-wave PAW code, using vdW-DF-cx, a nonlocal van der Waals functional, with spin. DFT starts from a learned potential's guess (PET-MAD or PET-OMat) where that lies near the starting structure, and from the starting structure too where the guess goes far. A few collinear magnetic orders are tried wherever a moment survives, and the relaxation keeps the starting symmetry unless such an order lowers it. All this is at 0 K, for perfectly ordered crystals, without zero-point energy, spin–orbit coupling or a Hubbard U. VASP gives the energies, forces and stresses, and our own optimiser moves the atoms and the cell, with the stress corrected for the finite cutoff."}, "structure": {"cell": {"a": 3.476, "c": 6.118}, "sites": [["Pt", "2c", 0, 0.5, 0], ["S", "2e", 0, 0, 0.25]], "relaxed_in": "vdW-DF-cx", "starting_structure": "a measured one from the Crystallography Open Database", "before_relaxation": {"space_group": "P4_2/mmc", "cell": {"a": 3.47, "c": 6.1}, "sites": [["Pt", "2c", 0, 0.5, 0], ["S", "2e", 0, 0, 0.25]]}}, "values": {"volume_Å3_per_atom": 18.48, "density_g_per_cm3": 10.21, "formation_energy_eV_per_atom": -0.41, "band_gap_eV": 0.47, "least_direct_gap_eV": 0.47, "magnetic_order": "none"}, "measured": ["Measured at an unlisted temperature: a = 3.470 Å and c = 6.100 Å (Bannister, Mineralogical Magazine and Journal of the Mineralogical Society, 1932; COD 1011334). Cells that old were often given in kX units, and so may be 0.2% too short. The relaxed volume is 0.6% larger."], "notes_on_the_results": {"notes": ["Relaxed PtS: space group P4_2/mmc, 4 atoms in the primitive cell, 18.48 Å³ per atom, 10.21 g/cm³", "Neighbours: Pt has 4 S at 2.32 Å [PtS₄ square, angles 83 to 97°]. S has 4 Pt at 2.32 Å. The shortest Pt–Pt distance is 3.48 Å.", "Formation energy: −0.410 eV per atom, from fcc Pt (space group Fm-3m) and orthorhombic S₈ (space group Fddd).", "Magnetism: no moments survive from a start with parallel spins.", "Band gap (vdW-DF-cx): 0.47 eV, direct, at M."]}, "run_times": {"this_calculation": ["VASP, vdW-DF-cx single point, 3 runs (4 atoms): from 18 s (294 k-points) to 24 s (64 k-points, spin-polarised, light settings) on 16 vCPUs (Intel Xeon), summing to 65 s.", "The learned potential PET-OMat, finite-difference Hessian to precondition DFT's relaxation (4 atoms): 14 s on 4 vCPUs (AMD EPYC).", "VASP, vdW-DF-cx relaxation (4 atoms, 128 k-points, 3 steps): 53 s on 16 vCPUs (AMD EPYC).", "VASP, vdW-DF-cx single point with band energies (4 atoms, 294 k-points, bands at 184 k-points): 41 s on 16 vCPUs (AMD EPYC).", "Together these used 43 vCPU-minutes."]}}